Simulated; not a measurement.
{"formula": "K2AgAs", "space_group": "Cmcm", "property": "refractive index and optical absorption", "method": {"name": "r²SCAN+rVV10 by independent particles, moved to HSE06's gap, without excitons, local fields, phonons or spin–orbit coupling", "program": "dft", "known_error": "In our tests on 54 crystals with direct gaps over 1.2 eV, it missed the refractive index measured below the gap by 3% on average, while Abbe numbers were about a quarter too high, and absorption near the edge was often only half the measured."}, "notes": ["The onsets share the error of HSE06's gap. In our tests on 80 compounds of Cu or Ag, HSE06 missed the measured gap by 0.35 eV on average, and was usually too narrow.", "The remaining notes are on the crystal's structure and ground state.", "The gap in r²SCAN+rVV10 is typically 20 to 30% too narrow, by our tests."], "caution": "Some of these results are doubtful; see the notes after them.", "structure": {"cell": {"a": 9.894, "b": 7.873, "c": 5.949}, "sites": [["K", "8g", 0.1713, 0.3577, 0.25], ["Ag", "4a", 0, 0, 0], ["As", "4c", 0, 0.7391, 0.25]], "relaxed_in": "r²SCAN+rVV10", "starting_structure": "a measured one from the Crystallography Open Database"}, "values": {"refractive_index_at_long_wavelengths": 2.58, "electronic_permittivity": 6.68, "refractive_index_at_589_nm": 3.23, "refractive_index_at_589_nm_by_polarisation": {"along a": 2.67, "along b": 3.34, "along c": 3.6}, "birefringence_at_long_wavelengths": 0.434, "birefringence_at_589_nm": 0.926, "abbe_number": null, "onset_of_direct_absorption_at_1_per_μm_eV": 2.22, "onset_above_band_gap_eV": 0.4, "onset_of_direct_absorption_at_10_per_μm_eV": 2.41, "direct_absorption_at_589_nm_per_μm": 0.37, "efficiency_of_an_ideal_solar_cell_0.5_μm_thick_by_direct_absorption_percent": 16.2}, "ground_state": {"method": "r²SCAN+rVV10", "program": "dft", "energy_above_hull_meV_per_atom": 0, "magnetic_order": "none"}, "notes_on_the_results": {"notes": ["Every transition is moved up by 0.39 eV, which makes the least direct gap 1.97 eV, as in HSE06. The band gap in HSE06 is 1.82 eV, and without phonons nothing is absorbed between the two.", "The transition across r²SCAN+rVV10's least direct gap, at Γ, is weak: its Kane energy 2|p|²/m is 0.31 eV, as a mean over polarisations (0.92 along a, 0.00 along b and 0.00 along c). The first transition at that point whose mean Kane energy is 1 eV or more lies 0.28 eV higher.", "Some polarisation reaches 1 per μm at 2.04 eV, and at 2.29 eV all of them do, a spread of 0.25 eV. By axis, it is first reached at 2.04 eV along a, 2.29 eV along b and 2.21 eV along c.", "Up to 9 eV, the mean ε₂, smoothed, has peaks of 9.8 at 2.8 eV, 12 at 3.4 eV and 6.3 at 5.1 eV.", "Light of 589 nm lies above the direct gap, so the index there is the real part of a complex one, which we haven't tested and which can change fast with the wavelength. The mean index rises by 0.8642 from 656 to 486 nm, for an Abbe number of 2.6, which doesn't count, since the crystal absorbs at or near those wavelengths.", "Sunlight (AM1.5G) offers 19.1 mA/cm² above the band gap of 1.82 eV, of which a film 500 nm thick on a mirror, with no reflection at its front, absorbs 11.6 by direct transitions. With only the radiative loss of a perfect absorber with that gap, a film's efficiency would be 16.2%.", "The remaining notes are on the crystal's structure and ground state.", "The crystal's relaxation began in space group C222_1 with 8 atoms in the primitive cell, and ended within 0.03 Å of the higher symmetry of space group Cmcm."]}, "run_times": {"this_property": ["HSE06 single point with band energies (8 atoms, 105 k-points, bands at 4 k-points): 31 s on 16 vCPUs (AMD EPYC).", "r²SCAN+rVV10 single point with independent-particle optics, 2 runs (8 atoms, 105 k-points): 13 s (1 k-point for the optics, 16 empty bands) and 74 s (42 empty bands) on 4 vCPUs (AMD EPYC).", "Together these used 14 vCPU-minutes."]}}